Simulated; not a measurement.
{"formula": "RbEuTe2O8", "space_group": "C2/c", "property": "electric field gradients and quadrupole couplings", "method": {"name": "r²SCAN", "program": "dft", "known_error": "In our tests on 74 crystals, none a known magnet or with a U, 83 quadrupole couplings lay typically 10% from the measured ones, but small ones can be far off, and in four salts with nearly degenerate d orbitals Fe's Mössbauer splittings were mostly 1.6 to 3 times too large."}, "notes": ["The gradients are for atoms at rest. Vzz is the tensor's principal value of largest size. A coupling is the size of eQVzz/h, for the isotope's tabulated quadrupole moment Q (Stone, IAEA, INDC(NDS)-0833, 2021). A site's number counts its element's sites in the structure's order.", "Spin–orbit coupling is left out, which can move the gradients at and beside Eu and Te. In our tests it moved some heavy elements' by next to nothing, and Bi's in Bi₂Se₃ by over half.", "The gradients are those of the magnetic state, whose order, uneven filling of the orbitals or slight distortion can give a site a gradient or an asymmetry that the structure's symmetry forbids. Where it makes a site's atoms differ, the largest is given. An NQR line leaves out the hyperfine field of that order, which would split it.", "The remaining notes are on the crystal's structure and ground state.", "r²SCAN puts Eu's filled 4f levels too high, which narrows the gap of a compound of divalent Eu or closes it, and its volume can be 5% too small. It also binds trivalent Eu too weakly, by about 0.6 eV for each Eu atom beyond its usual error, in our test against measurement.", "Beside the open 4f shell of trivalent Ce, Eu or Yb, the gap in r²SCAN usually opens at the 4f levels, and was 4 to 8 times too narrow in our tests on five oxides.", "r²SCAN can choose the wrong magnetic order, or give one to a crystal that really has none."], "caution": "Some of these results are doubtful; see the notes after them.", "structure": {"cell": {"a": 10.674, "b": 10.886, "c": 7.286, "beta": 129.05}, "sites": [["Rb", "4e", 0, 0.2004, 0.25], ["Eu", "4e", 0, 0.7861, 0.25], ["Te", "8f", 0.1897, 0.4888, 0.6959], ["O", "8f", 0.0229, 0.3927, 0.9713], ["O", "8f", 0.1294, 0.0813, 0.6869], ["O", "8f", 0.1822, 0.4313, 0.4321], ["O", "8f", 0.2258, 0.1596, 0.1436]], "relaxed_in": "r²SCAN", "starting_structure": "a guess, made by putting other elements into another crystal's structure, and relaxing or resizing it with learned potentials"}, "values": {"sites": {"Rb": {"Vzz_1e21_V_per_m2": 1.17, "asymmetry": 0.81, "Vzz_axis": "at 45° to its shortest bond (to O)", "isotope": "87Rb", "quadrupole_coupling_size_MHz": 3.79, "highest_NQR_line_MHz": 2.09}, "Eu": {"Vzz_1e21_V_per_m2": null}, "Te": {"Vzz_1e21_V_per_m2": 13.1, "asymmetry": 0.88}, "O1": {"Vzz_1e21_V_per_m2": -11.2, "asymmetry": 0.84, "isotope": "17O", "quadrupole_coupling_size_MHz": 6.91, "highest_NQR_line_MHz": 1.88}, "O2": {"Vzz_1e21_V_per_m2": 13.4, "asymmetry": 0.03, "isotope": "17O", "quadrupole_coupling_size_MHz": 8.28, "highest_NQR_line_MHz": 2.48}, "O3": {"Vzz_1e21_V_per_m2": 14.8, "asymmetry": 0.54, "isotope": "17O", "quadrupole_coupling_size_MHz": 9.15, "highest_NQR_line_MHz": 2.61}, "O4": {"Vzz_1e21_V_per_m2": 13.9, "asymmetry": 0.09, "isotope": "17O", "quadrupole_coupling_size_MHz": 8.6, "highest_NQR_line_MHz": 2.58}}}, "ground_state": {"method": "r²SCAN", "program": "dft", "energy_above_hull_meV_per_atom": 0, "magnetic_order": "ferromagnetic", "kind_of_order_is_decided_in_this_method": false}, "notes_on_the_results": {"notes": ["In 10²¹ V/m², Vzz comes out as −7.45 (asymmetry 0.64) at Eu. That isn't given as a value, since the f shell isn't half full, and this calculation can't be relied on for which of its orbitals are filled.", "Where the asymmetry is near 1, Vzz's sign and axis say little.", "The remaining notes are on the crystal's structure and ground state.", "Its Eu has a moment of about 6 μB, which marks it as trivalent, or nearly so. The real trivalent ion has no moment in its ground state, since its orbital moment, which is left out here, cancels its spin. r²SCAN also puts its one empty majority-spin 4f level at or just above the Fermi level, which closes any real gap or makes it far too narrow.", "The magnetic order is undecided, since the lowest states are too close to rank with confidence.", "The gap depends on the order: in r²SCAN and on the same k-points, another state, with opposed spins and no net moment, has a gap that is 0.06 eV wider."]}, "run_times": {"this_property": ["r²SCAN single point with electric field gradients (24 atoms, 128 k-points, spin-polarised): 62 s on 16 vCPUs (AMD EPYC)."]}}